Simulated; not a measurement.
{"formula": "C12H9F6N4P", "space_group": "P2_1", "property": "electric field gradients and quadrupole couplings", "method": {"name": "r²SCAN+rVV10", "program": "dft", "known_error": "In our tests on 74 crystals, 83 quadrupole couplings of various elements lay typically 10% from the measured ones, and within 25% four times in five, though small ones can be far off."}, "notes": ["The gradients are for atoms at rest. Vzz is the tensor's principal value of largest size. A coupling is the size of eQVzz/h, for the isotope's tabulated quadrupole moment Q (Stone, IAEA, INDC(NDS)-0833, 2021). A site's number counts its element's sites in the structure's order.", "Our tests had no ²H, and no ¹⁴N in a molecule. Where water or a CH₃, NH₃ or NH₄ group turns, a measured coupling is an average, and can be far smaller.", "The remaining notes are on the crystal's structure and ground state.", "In a crystal of molecules, the gap in r²SCAN+rVV10 was typically 35 to 45% narrower than by G₀W₀ in our tests."], "caution": "Some of these results are doubtful; see the notes after them.", "structure": {"cell": {"a": 7.45, "b": 10.187, "c": 8.961, "beta": 92.28}, "sites": [["C", "2a", 0.0258, -0.0065, 0.1014], ["C", "2a", 0.051, 0.6069, 0.8251], ["C", "2a", 0.0817, 0.5594, 0.2881], ["C", "2a", 0.1349, 0.5464, 0.1459], ["C", "2a", 0.1242, 0.2696, 0.5541], ["C", "2a", 0.1556, 0, 0.8529], ["C", "2a", 0.2158, 0.0396, 0.5916], ["C", "2a", 0.2203, 0.1567, 0.51], ["C", "2a", 0.3251, 0.9348, 0.5578], ["C", "2a", 0.335, 0.1666, 0.3906], ["C", "2a", 0.4401, 0.9468, 0.4402], ["C", "2a", 0.4453, 0.0621, 0.357], ["H", "2a", 0.0467, 0.4056, 0.867], ["H", "2a", 0.1666, 0.9829, 0.1374], ["H", "2a", 0.155, 0.5843, 0.39], ["H", "2a", 0.2637, 0.5598, 0.0976], ["H", "2a", 0.2912, 0.9754, 0.8886], ["H", "2a", 0.3154, 0.8449, 0.6215], ["H", "2a", 0.3378, 0.2565, 0.3263], ["H", "2a", 0.5237, 0.8648, 0.4102], ["H", "2a", 0.4659, 0.5703, 0.7348], ["P", "2a", 0.4352, 0.2834, 0.9569], ["N", "2a", 0.0154, 0.0095, 0.9393], ["N", "2a", 0.1116, 0.6963, 0.7666], ["N", "2a", 0.0547, 0.3649, 0.5917], ["N", "2a", 0.1001, 0.0302, 0.7137], ["F", "2a", 0.2333, 0.2429, 0.0019], ["F", "2a", 0.364, 0.8253, 0.0869], ["F", "2a", 0.3556, 0.4167, 0.8838], ["F", "2a", 0.4892, 0.6489, 0.9711], ["F", "2a", 0.4068, 0.2101, 0.7977], ["F", "2a", 0.4657, 0.3572, 0.1163]], "relaxed_in": "r²SCAN+rVV10", "starting_structure": "a measured one from the Crystallography Open Database"}, "values": {"sites": {"C1": {"Vzz_1e21_V_per_m2": 3.75, "asymmetry": 0.84}, "C2": {"Vzz_1e21_V_per_m2": -3.38, "asymmetry": 0.09}, "C3": {"Vzz_1e21_V_per_m2": -2.64, "asymmetry": 0.65}, "C4": {"Vzz_1e21_V_per_m2": -2.92, "asymmetry": 0.41}, "C5": {"Vzz_1e21_V_per_m2": -3.53, "asymmetry": 0.08}, "C6": {"Vzz_1e21_V_per_m2": -2.33, "asymmetry": 0.07}, "C7": {"Vzz_1e21_V_per_m2": -2.88, "asymmetry": 0.69}, "C8": {"Vzz_1e21_V_per_m2": -1.81, "asymmetry": 0.09}, "C9": {"Vzz_1e21_V_per_m2": 2.98, "asymmetry": 0.31}, "C10": {"Vzz_1e21_V_per_m2": 3.15, "asymmetry": 0.37}, "C11": {"Vzz_1e21_V_per_m2": 3.57, "asymmetry": 0.08}, "C12": {"Vzz_1e21_V_per_m2": 3.59, "asymmetry": 0.2}, "H1": {"Vzz_1e21_V_per_m2": 2.63, "asymmetry": 0.06, "isotope": "2H", "quadrupole_coupling_size_MHz": 0.182, "highest_NQR_line_MHz": 0.139}, "H2": {"Vzz_1e21_V_per_m2": 2.61, "asymmetry": 0.09, "isotope": "2H", "quadrupole_coupling_size_MHz": 0.18, "highest_NQR_line_MHz": 0.139}, "H3": {"Vzz_1e21_V_per_m2": 2.94, "asymmetry": 0.1, "isotope": "2H", "quadrupole_coupling_size_MHz": 0.203, "highest_NQR_line_MHz": 0.158}, "H4": {"Vzz_1e21_V_per_m2": 2.82, "asymmetry": 0.11, "isotope": "2H", "quadrupole_coupling_size_MHz": 0.195, "highest_NQR_line_MHz": 0.151}, "H5": {"Vzz_1e21_V_per_m2": 2.74, "asymmetry": 0.12, "isotope": "2H", "quadrupole_coupling_size_MHz": 0.19, "highest_NQR_line_MHz": 0.148}, "H6": {"Vzz_1e21_V_per_m2": 2.77, "asymmetry": 0.07, "isotope": "2H", "quadrupole_coupling_size_MHz": 0.192, "highest_NQR_line_MHz": 0.147}, "H7": {"Vzz_1e21_V_per_m2": 2.81, "asymmetry": 0.06, "isotope": "2H", "quadrupole_coupling_size_MHz": 0.194, "highest_NQR_line_MHz": 0.148}, "H8": {"Vzz_1e21_V_per_m2": 2.86, "asymmetry": 0.05, "isotope": "2H", "quadrupole_coupling_size_MHz": 0.197, "highest_NQR_line_MHz": 0.15}, "H9": {"Vzz_1e21_V_per_m2": 2.83, "asymmetry": 0.05, "isotope": "2H", "quadrupole_coupling_size_MHz": 0.196, "highest_NQR_line_MHz": 0.149}, "P": {"Vzz_1e21_V_per_m2": -0.55, "asymmetry": 0.35}, "N1": {"Vzz_1e21_V_per_m2": -5.12, "asymmetry": 0.22, "Vzz_axis": "at 86° to its shortest bond (to C)", "isotope": "14N", "quadrupole_coupling_size_MHz": 2.53, "highest_NQR_line_MHz": 2.04}, "N2": {"Vzz_1e21_V_per_m2": -8.3, "asymmetry": 0.2, "Vzz_axis": "towards a neighbouring C", "isotope": "14N", "quadrupole_coupling_size_MHz": 4.1, "highest_NQR_line_MHz": 3.28}, "N3": {"Vzz_1e21_V_per_m2": -8.13, "asymmetry": 0.15, "Vzz_axis": "towards a neighbouring C", "isotope": "14N", "quadrupole_coupling_size_MHz": 4.02, "highest_NQR_line_MHz": 3.16}, "N4": {"Vzz_1e21_V_per_m2": -4.99, "asymmetry": 0.06, "Vzz_axis": "at 88° to its shortest bond (to C)", "isotope": "14N", "quadrupole_coupling_size_MHz": 2.47, "highest_NQR_line_MHz": 1.88}, "F1": {"Vzz_1e21_V_per_m2": 18.8, "asymmetry": 0.0}, "F2": {"Vzz_1e21_V_per_m2": 19.0, "asymmetry": 0.02}, "F3": {"Vzz_1e21_V_per_m2": 19.0, "asymmetry": 0.03}, "F4": {"Vzz_1e21_V_per_m2": 18.7, "asymmetry": 0.02}, "F5": {"Vzz_1e21_V_per_m2": 18.8, "asymmetry": 0.02}, "F6": {"Vzz_1e21_V_per_m2": 18.9, "asymmetry": 0.04}}}, "ground_state": {"method": "r²SCAN+rVV10", "program": "dft", "energy_above_hull_meV_per_atom": 252, "magnetic_order": "none"}, "notes_on_the_results": {"notes": ["By Löwdin's projections, N1's p orbital along the axis of Vzz holds 1.44 electrons, and the two across it 1.19 each on average; N2's p orbital along the axis of Vzz holds 1.50 electrons, and the two across it 1.10 each on average; N3's p orbital along the axis of Vzz holds 1.50 electrons, and the two across it 1.11 each on average. These counts move charge from anions to cations, so they compare only between sites with like neighbours, and to about 0.03 electron. In our tests such counts followed large changes of a gradient, but not always those of about 10%.", "Where the asymmetry is near 1, Vzz's sign and axis say little.", "The remaining notes are on the crystal's structure and ground state.", "The crystal's relaxation moved far from the starting structure.", "Its volume ends 6% smaller than in the measured structure from which it began. The calculation leaves out thermal and zero-point expansion."]}, "run_times": {"this_property": ["r²SCAN+rVV10 single point with electric field gradients (64 atoms, 60 k-points): 28 s on 16 vCPUs (AMD EPYC).", "r²SCAN+rVV10 single point (64 atoms, 60 k-points): 68 s on 16 vCPUs (Intel Xeon).", "Together these used 26 vCPU-minutes."]}}